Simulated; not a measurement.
{"formula": "Sr4V2O4(Se2O5)(SeO3)4", "space_group": "Fdd2", "property": "relaxed structure and ground state", "method": {"name": "rev-vdW-DF2", "program": "VASP 6.6.1", "in_general": "The crystal is relaxed with density functional theory in VASP, a plane-wave PAW code, using rev-vdW-DF2, a nonlocal van der Waals functional, with spin. DFT starts from a learned potential's guess (PET-MAD or PET-OMat) where that lies near the starting structure, and from the starting structure too where the guess goes far. A few collinear magnetic orders are tried wherever a moment survives, and the relaxation keeps the starting symmetry unless such an order lowers it. All this is at 0 K, for perfectly ordered crystals, without zero-point energy, spin–orbit coupling or a Hubbard U. VASP gives the energies, forces and stresses, and our own optimiser moves the atoms and the cell, with the stress corrected for the finite cutoff."}, "structure": {"cell": {"a": 12.181, "b": 25.122, "c": 12.795}, "sites": [["Sr", "16b", 0.1092, 0.2147, 0], ["Sr", "16b", 0.1212, 0.3797, 0.9804], ["V", "16b", 0.1069, 0.1311, 0.257], ["Se", "16b", 0.1003, 0.0601, 0.9624], ["Se", "16b", 0.1076, 0.452, 0.7256], ["Se", "16b", 0.1225, 0.0269, 0.5044], ["O", "8a", 0, 0, 0.4355], ["O", "16b", 0.0178, 0.4257, 0.5366], ["O", "16b", 0.0312, 0.4064, 0.8], ["O", "16b", 0.0411, 0.2157, 0.5621], ["O", "16b", 0.0493, 0.0518, 0.8376], ["O", "16b", 0.0564, 0.1673, 0.1614], ["O", "16b", 0.0631, 0.054, 0.6128], ["O", "16b", 0.0669, 0.1558, 0.401], ["O", "16b", 0.0722, 0.2202, 0.8032], ["O", "16b", 0.0784, 0.3293, 0.4576], ["O", "16b", 0.0859, 0.3705, 0.1941]], "relaxed_in": "rev-vdW-DF2", "starting_structure": "a measured one from the Crystallography Open Database", "before_relaxation": {"space_group": "Fdd2", "cell": {"a": 12.158, "b": 25.161, "c": 12.859}, "sites": [["Sr", "16b", 0.1094, 0.2143, 0], ["Sr", "16b", 0.1212, 0.3794, 0.9769], ["V", "16b", 0.1055, 0.1305, 0.2555], ["Se", "16b", 0.098, 0.061, 0.9578], ["Se", "16b", 0.1099, 0.4502, 0.7235], ["Se", "16b", 0.1206, 0.0255, 0.5062], ["O", "8a", 0, 0, 0.4412], ["O", "16b", 0.0166, 0.4251, 0.53], ["O", "16b", 0.0352, 0.4066, 0.7971], ["O", "16b", 0.0388, 0.2139, 0.5562], ["O", "16b", 0.0476, 0.0522, 0.8357], ["O", "16b", 0.0553, 0.1654, 0.1604], ["O", "16b", 0.0653, 0.0527, 0.6126], ["O", "16b", 0.0691, 0.1548, 0.3994], ["O", "16b", 0.0763, 0.2198, 0.8026], ["O", "16b", 0.0809, 0.3288, 0.4579], ["O", "16b", 0.0894, 0.3703, 0.1901]]}}, "values": {"volume_Å3_per_atom": 14.83, "density_g_per_cm3": 4.28, "formation_energy_eV_per_atom": -1.899, "band_gap_eV": 2.63, "least_direct_gap_eV": 2.63, "magnetic_order": "none"}, "measured": ["Measured at an unlisted temperature: a = 12.158 Å, b = 25.161 Å and c = 12.859 Å (Yeon et al., Inorganic Chemistry, 2011; COD 4327890). The relaxed volume is 0.5% smaller. In the measured cell, the relaxed fractional coordinates put every atom within 0.10 Å of its measured place."], "notes_on_the_results": {"notes": ["Relaxed Sr₄V₂O₄(Se₂O₅)(SeO₃)₄: space group Fdd2, 66 atoms in the primitive cell, 14.83 Å³ per atom, 4.28 g/cm³", "Neighbours: Sr1 has 9 O at 2.47 to 3.08 Å. Sr2 has 10 O (7 at 2.55 to 2.78 and 3 at 3.23 to 3.28 Å) [1 more O at 3.41 Å]. V has 5 O (2 at 1.64 to 1.65 and 3 at 1.93 to 2.01 Å, the nearest two 109° apart). Se1, Se2 and Se3 have 3 O at 1.69 to 1.86 Å [SeO₃ trigonal pyramid]. O1 has 2 Se at 1.86 Å (123° apart). O2 has 1 Se at 1.76 Å and 1 V at 1.93 Å (Se–O–V 131°). O3 and O8 have 1 Se at 1.76 Å, 1 V at 2.00 to 2.01 Å (Se–O–V 125 to 127°) and 1 Sr at 2.64 to 2.66 Å. O4 has 1 Se at 1.69 Å and 3 Sr (1 at 2.65, 1 at 3.23 and 1 at 3.28 Å). O5 and O11 have 1 Se at 1.72 to 1.73 Å and 3 Sr at 2.56 to 2.78 Å. O6 and O10 have 1 V at 1.64 to 1.65 Å and 1 Sr at 2.47 to 2.60 Å. O7 has 1 Se at 1.71 Å and 4 Sr (1 at 2.56 and 3 at 3.00 to 3.27 Å). O9 has 1 Se at 1.70 Å and 2 Sr at 2.55 and 2.56 Å. The shortest Sr–Se distance is 3.46 Å, Sr–Sr 3.86 Å and Sr–V 3.90 Å.", "DFT ends in this structure both from the starting structure and from a learned potential's guess.", "Formation energy: −1.899 eV per atom, from fcc Sr (space group Fm-3m), bcc V (space group Im-3m), trigonal Se (space group P3_121) and O₂ molecules.", "Magnetism: no moments survive from a start with parallel spins.", "Band gap (rev-vdW-DF2): 2.63 eV, direct, at Γ. The conduction bands are as low at the zone-boundary point k = (0.5, 0.5, 0.5), to within 0.01 eV. Here k is in the reciprocal axes of the conventional cell."]}, "run_times": {"this_calculation": ["The learned potential PET-OMat, first guess at the structure, which DFT may not use (66 atoms): 19 s on 4 vCPUs (AMD EPYC).", "VASP, rev-vdW-DF2 single point, 3 runs (66 atoms): from 12 min (9 k-points, spin-polarised, light settings) to 20 min (32 k-points) on 32 vCPUs, summing to 44 min.", "The learned potential PET-OMat, finite-difference Hessian to precondition DFT's relaxation, 2 runs (66 atoms): 36 to 38 s each on 4 vCPUs (AMD EPYC).", "VASP, rev-vdW-DF2 relaxation, 2 runs (66 atoms, 9 k-points): 38 min (7 steps) and 45 min (8 steps) on 32 vCPUs (Intel Xeon).", "VASP, rev-vdW-DF2 single point with band energies (66 atoms, 9 k-points, bands at 53 k-points): 51 min on 32 vCPUs (Intel Xeon).", "Together these used 96 vCPU-hours."]}}